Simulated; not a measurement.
{"material": "amorphous SiO₂/largely crystalline HfO₂ with an oxide layer of 50% Bi and 50% Rb", "family": "dipole layers between amorphous silica and largely crystalline hafnia", "design": {"dopant": "Rb", "codopant": "Bi", "share": 50}, "added_cations_1e14_per_cm2": {"Bi": 3.63, "Rb": 3.63}, "method": "Learned potentials made this structure. NEP89 quenched the two films, and PET-MAD relaxed them, and then, with every mass set to 25 u, melted the middle of the stack at 5000 K, held it at 3200 K for 4.5 ps, cooled it to 1400 K in 9 ps and then to 100 K, and relaxed it. r²SCAN at 500 eV (PAW, Γ point, dipole correction) then relaxed it for up to 12 steps, towards 0.12 eV/Å. Atoms tagged 0 stayed where the potentials put them, and those tagged 2 moved as one body. The undoped stacks' and crystalline oxides' values were calculated beforehand in the DFT code, with the same PAW files. A threshold shift is the vacuum step of a blank, which is the same stack with a layer of HfO₂, less this stack's.", "check_against_measurements": "This method missed its check: for six elements, differences between mean shifts were 0.32 V off, where 0.25 was allowed and predicting no change gives 0.44. That supports a large change's direction, and not its size. The other quantities are unchecked. No measured shift was compared for Bi. No measured shift was compared for Rb.", "limits": "There is no silicon channel, gate metal or fixed charge, and the layer was put at the interface by hand. The potentials have no explicit long-range electrostatics. PET-MAD's energies favour large dipoles more than r²SCAN's do, so it probably exaggerates differences between layers. The slab's free faces can set its gap. The melt's height is fixed by an assumed volume for each oxide, which the added thickness mostly repeats.", "note": "This is one small glass. Its step scatters from glass to glass by 0.6 to 1.2 V, depending on the layer, so only the mean of many is a prediction. A state's shares are as the DFT code divides it among the atoms, and another division would give other shares.", "zero_of_the_shifts": "The blank only adds HfO₂ to HfO₂, which should shift nothing, yet its vacuum step lies 0.26 ± 0.05 V from that of the stack with no layer, for an unknown cause. So the zero of these shifts is unsure by about that much, and those from the blank were mostly more negative than the measured ones.", "threshold_shift_of_all_cells_V": {"mean": -1.422, "standard_error": 0.084, "cells": 125, "mean_from_the_stack_with_no_layer": -1.171}, "r2SCAN": {"vacuum_step_hafnia_less_silica_eV": -0.752, "slab_gap_eV": 3.721, "highest_filled_state_shares": {"O": 0.92, "Si": 0.06, "Hf": 0.0, "Bi": 0.01, "Rb": 0.01}, "lowest_empty_state_shares": {"O": 0.41, "Si": 0.01, "Hf": 0.07, "Bi": 0.44, "Rb": 0.07}, "threshold_shift_V": -0.892, "largest_force_left_eV_per_angstrom": 0.079, "dopants": {"Bi": {"effective_coordination_number": 3.58, "oxygen_bond_angstrom": 2.149, "share_of_its_oxygens_on_Si": 0.25, "share_of_its_oxygens_on_Hf": 0.67}, "Rb": {"effective_coordination_number": 6.0, "oxygen_bond_angstrom": 2.939, "share_of_its_oxygens_on_Si": 0.62, "share_of_its_oxygens_on_Hf": 0.48}}, "Si_O_Si_bridges": 44, "oxygens_on_one_Si": 8, "O_O_bonds": 0}, "structure_from_the_learned_potentials": {"cell_angstrom": [10.5, 10.5, 30.0], "elements": "O O O O O O Si Si Si O O O Si O Si Si Si Si O O O O O Si O O O Si O O Si O O O Si O O O Si O O Si O O O O O Si Si O Si O O O O O Si O O Si O Si O Si Si Si O O Si O O O O Hf Hf O Hf Hf O O Hf O O O Hf O O O O O O O Hf O Hf O O O O O Hf Hf O O O Hf Hf Hf O Hf O Hf O O O Hf O Hf O O O O O Hf O O O O O Hf O O Hf O Hf O O O Hf O O Hf Hf O O O Bi O Rb O O Rb O O Rb Bi Bi O Bi Rb", "tags": "1100110000001101000110000111010110110110110000010000101110000101010101111222211212222121212221212122212221121111211212122121111222121111111122121111111111111111", "positions_angstrom": [[2.212, 5.016, 17.061], [3.53, 5.194, 10.95], [2.245, 6.961, 6.157], [9.739, 0.756, 5.37], [0.798, 1.257, 11.309], [7.388, 10.088, 10.08], [4.377, 3.445, 6.938], [8.325, 4.834, 6.719], [2.793, 5.748, 7.085], [3.972, 4.904, 6.306], [1.731, 2.239, 9.009], [9.006, 8.667, 5.698], [5.083, 10.452, 12.375], [1.624, 9.39, 12.185], [6.05, 4.673, 8.947], [7.84, 0.192, 11.537], [5.438, 9.182, 6.775], [8.047, 7.608, 6.495], [8.058, 1.578, 7.141], [2.868, 2.778, 11.285], [3.461, 7.773, 10.694], [2.16, 9.079, 7.908], [0.265, 2.458, 6.947], [9.608, 6.411, 8.73], [4.755, 3.789, 8.499], [7.04, 3.737, 9.788], [2.634, 7.116, 13.194], [0.446, 10.191, 11.408], [3.973, 8.956, 6.099], [8.247, 4.215, 11.94], [6.451, 1.424, 7.019], [7.573, 1.782, 11.553], [3.522, 3.985, 13.47], [10.213, 9.863, 7.578], [9.725, 4.893, 11.501], [0.311, 3.773, 10.876], [1.187, 9.284, 5.5], [5.548, 6.06, 9.679], [3.887, 3.906, 11.886], [9.506, 5.06, 7.832], [9.362, 5.934, 10.234], [1.7, 3.527, 17.519], [5.422, 9.258, 8.418], [1.712, 4.614, 7.557], [3.032, 2.526, 6.825], [6.487, 8.022, 6.368], [5.645, 2.652, 6.307], [3.912, 6.412, 9.934], [9.346, 2.083, 6.281], [3.34, 6.514, 8.398], [2.411, 8.58, 6.372], [6.914, 4.845, 7.566], [6.727, 10.065, 12.586], [8.411, 7.38, 8.104], [0.383, 9.494, 9.98], [9.348, 10.185, 11.946], [1.406, 2.582, 10.592], [0.404, 7.352, 8.501], [8.251, 6.157, 5.782], [1.647, 2.975, 7.579], [6.047, 0.08, 6.215], [2.912, 8.278, 12.219], [5.942, 1.275, 8.552], [7.058, 3.307, 11.336], [10.173, 9.781, 5.957], [5.89, 10.43, 9.449], [8.738, 3.546, 5.797], [4.948, 0.172, 10.743], [0.667, 8.96, 8.522], [5.524, 3.61, 11.83], [9.391, 6.107, 17.391], [4.232, 9.134, 12.748], [0.493, 3.892, 18.691], [2.069, 4.487, 23.097], [9.066, 4.481, 23.103], [0.317, 0.345, 22.806], [0.322, 7.07, 24.199], [7.313, 8.356, 20.546], [5.535, 9.599, 20.98], [7.32, 5.596, 22.818], [8.887, 0.315, 19.004], [7.32, 0.347, 22.812], [5.571, 5.927, 24.63], [0.301, 3.067, 22.614], [3.818, 1.817, 24.198], [4.259, 2.352, 15.99], [2.067, 0.677, 24.615], [3.847, 5.287, 19.204], [5.566, 3.115, 24.583], [2.02, 9.482, 20.892], [2.077, 8.37, 24.562], [3.836, 8.319, 22.61], [0.313, 1.819, 24.197], [4.365, 7.302, 17.585], [3.827, 7.072, 24.198], [9.025, 7.144, 20.366], [9.073, 8.368, 24.575], [1.219, 2.741, 16.226], [2.073, 5.93, 24.621], [2.06, 3.117, 24.564], [5.572, 9.732, 23.094], [0.296, 8.473, 20.421], [9.069, 0.672, 24.623], [3.822, 0.347, 22.804], [5.577, 8.369, 24.573], [7.293, 3.41, 20.397], [5.743, 5.513, 18.401], [5.572, 4.481, 23.106], [7.678, 1.801, 19.458], [3.756, 3.499, 20.335], [2.028, 4.316, 21.013], [5.575, 8.915, 17.942], [5.564, 0.672, 24.621], [7.333, 9.445, 18.874], [9.345, 8.728, 15.724], [7.316, 1.818, 24.205], [4.838, 1.753, 19.997], [9.068, 9.731, 23.096], [5.731, 3.443, 18.327], [9.075, 5.925, 24.627], [3.826, 3.068, 22.617], [0.994, 6.769, 19.543], [3.824, 5.594, 22.813], [4.779, 1.785, 17.796], [5.987, 0.309, 16.998], [5.568, 4.297, 20.991], [4.026, 10.181, 18.532], [9.06, 3.115, 24.581], [7.314, 3.065, 22.62], [2.07, 9.736, 23.09], [9.038, 9.637, 20.925], [0.318, 5.593, 22.812], [3.752, 0.132, 20.483], [1.669, 7.783, 16.848], [0.689, 2.78, 20.571], [9.258, 4.074, 20.87], [6.524, 5.635, 16.605], [2.907, 2.798, 18.399], [2.547, 6.575, 18.17], [10.438, 1.294, 19.639], [0.316, 8.318, 22.613], [7.324, 7.072, 24.205], [9.65, 5.573, 19.266], [7.326, 8.316, 22.615], [10.087, 5.786, 12.709], [6.17, 7.285, 19.343], [8.168, 6.766, 15.823], [7.662, 4.954, 19.14], [4.426, 6.288, 14.89], [10.394, 9.269, 18.62], [2.414, 1.736, 20.78], [1.033, 5.802, 14.742], [6.727, 8.408, 16.262], [8.933, 0.609, 17.024], [7.468, 7.327, 11.625], [0.598, 9.523, 16.638], [3.011, 2.099, 14.41], [4.684, 1.18, 13.292], [7.638, 10.266, 15.608], [8.504, 3.286, 16.759]]}, "structure_after_r2SCAN": {"cell_angstrom": [10.5, 10.5, 30.0], "elements": "O O O O O O Si Si Si O O O Si O Si Si Si Si O O O O O Si O O O Si O O Si O O O Si O O O Si O O Si O O O O O Si Si O Si O O O O O Si O O Si O Si O Si Si Si O O Si O O O O Hf Hf O Hf Hf O O Hf O O O Hf O O O O O O O Hf O Hf O O O O O Hf Hf O O O Hf Hf Hf O Hf O Hf O O O Hf O Hf O O O O O Hf O O O O O Hf O O Hf O Hf O O O Hf O O Hf Hf O O O Bi O Rb O O Rb O O Rb Bi Bi O Bi Rb", "tags": "1100110000001101000110000111010110110110110000010000101110000101010101111222211212222121212221212122212221121111211212122121111222121111111122121111111111111111", "positions_angstrom": [[3.097, 5.227, 16.878], [3.581, 5.218, 10.938], [2.245, 6.961, 6.157], [9.739, 0.756, 5.37], [0.884, 1.262, 11.328], [7.462, 10.088, 10.016], [4.377, 3.445, 6.938], [8.325, 4.834, 6.719], [2.793, 5.748, 7.085], [3.972, 4.904, 6.306], [1.731, 2.239, 9.009], [9.006, 8.667, 5.698], [5.216, 10.47, 12.356], [1.702, 9.375, 12.166], [6.05, 4.673, 8.947], [7.923, 0.18, 11.482], [5.438, 9.182, 6.775], [8.047, 7.608, 6.495], [8.058, 1.578, 7.141], [2.936, 2.804, 11.263], [3.548, 7.815, 10.674], [2.16, 9.079, 7.908], [0.265, 2.458, 6.947], [9.608, 6.411, 8.73], [4.755, 3.789, 8.499], [7.083, 3.755, 9.761], [2.828, 7.128, 13.176], [0.532, 10.196, 11.406], [3.973, 8.956, 6.099], [8.313, 4.202, 11.922], [6.451, 1.424, 7.019], [7.64, 1.773, 11.487], [3.646, 4.03, 13.451], [10.213, 9.863, 7.578], [9.795, 4.891, 11.519], [0.375, 3.784, 10.873], [1.187, 9.284, 5.5], [5.574, 6.076, 9.649], [3.961, 3.925, 11.866], [9.506, 5.06, 7.832], [9.414, 5.953, 10.258], [2.523, 3.793, 17.427], [5.422, 9.258, 8.418], [1.712, 4.614, 7.557], [3.032, 2.526, 6.825], [6.487, 8.022, 6.368], [5.645, 2.652, 6.307], [3.945, 6.436, 9.923], [9.346, 2.083, 6.281], [3.34, 6.514, 8.398], [2.411, 8.58, 6.372], [6.914, 4.845, 7.566], [6.841, 10.02, 12.528], [8.411, 7.38, 8.104], [0.436, 9.516, 9.972], [9.428, 10.197, 11.92], [1.468, 2.589, 10.6], [0.404, 7.352, 8.501], [8.251, 6.157, 5.782], [1.647, 2.975, 7.579], [6.047, 0.08, 6.215], [3.025, 8.313, 12.21], [5.942, 1.275, 8.552], [7.123, 3.302, 11.303], [10.173, 9.781, 5.957], [5.941, 10.42, 9.432], [8.738, 3.546, 5.797], [5.023, 0.147, 10.728], [0.667, 8.96, 8.522], [5.597, 3.645, 11.783], [10.165, 6.354, 17.201], [4.316, 9.196, 12.756], [1.339, 4.201, 18.566], [2.962, 4.722, 22.938], [9.96, 4.716, 22.944], [1.211, 0.58, 22.646], [1.216, 7.305, 24.039], [8.193, 8.607, 20.373], [6.421, 9.844, 20.818], [8.214, 5.831, 22.659], [9.778, 0.572, 18.846], [8.214, 0.582, 22.653], [6.465, 6.161, 24.47], [1.195, 3.302, 22.455], [4.712, 2.052, 24.039], [4.817, 2.404, 15.853], [2.961, 0.912, 24.456], [4.713, 5.509, 19.05], [6.459, 3.35, 24.423], [2.901, 9.706, 20.729], [2.971, 8.605, 24.402], [4.73, 8.554, 22.45], [1.207, 2.053, 24.038], [5.209, 7.541, 17.448], [4.72, 7.307, 24.038], [9.894, 7.386, 20.204], [9.966, 8.602, 24.416], [1.923, 2.995, 16.179], [2.966, 6.165, 24.462], [2.954, 3.352, 24.405], [6.466, 9.967, 22.934], [1.174, 8.695, 20.267], [9.962, 0.907, 24.464], [4.715, 0.582, 22.644], [6.47, 8.603, 24.414], [8.204, 3.645, 20.271], [6.594, 5.737, 18.217], [6.465, 4.716, 22.947], [8.552, 2.041, 19.318], [4.63, 3.728, 20.191], [2.907, 4.556, 20.853], [6.444, 9.149, 17.792], [6.457, 0.907, 24.462], [8.212, 9.701, 18.707], [10.153, 8.947, 15.56], [8.21, 2.053, 24.046], [5.682, 1.985, 19.796], [9.961, 9.966, 22.937], [6.526, 3.668, 18.034], [9.969, 6.16, 24.468], [4.72, 3.303, 22.458], [1.85, 7.009, 19.364], [4.718, 5.829, 22.654], [5.574, 1.983, 17.621], [6.849, 0.567, 16.832], [6.458, 4.513, 20.818], [4.883, 10.401, 18.38], [9.953, 3.35, 24.422], [8.208, 3.3, 22.461], [2.964, 9.971, 22.93], [9.929, 9.889, 20.755], [1.212, 5.828, 22.653], [4.622, 0.36, 20.335], [2.504, 7.928, 16.657], [1.576, 3.022, 20.42], [10.137, 4.334, 20.718], [7.284, 5.882, 16.384], [3.695, 3.033, 18.3], [3.409, 6.782, 18.025], [11.338, 1.574, 19.409], [1.21, 8.553, 22.453], [8.218, 7.307, 24.045], [10.474, 5.826, 19.072], [8.22, 8.551, 22.456], [10.178, 5.716, 12.776], [7.076, 7.521, 19.156], [8.937, 7.0, 15.608], [8.504, 5.152, 18.955], [4.881, 6.419, 14.758], [11.267, 9.495, 18.46], [3.282, 1.962, 20.673], [1.464, 5.616, 14.664], [7.552, 8.661, 16.098], [9.795, 0.838, 16.857], [7.385, 7.268, 11.632], [1.437, 9.661, 16.461], [3.346, 2.143, 14.487], [4.927, 1.26, 13.199], [8.492, 10.504, 15.456], [9.196, 3.51, 16.546]]}, "run_times": ["melt and quench of 2 cells with the learned potential PET-MAD, 64 runs (160 atoms): 1,852 to 6,949 s each on 4 vCPUs (AMD EPYC, Intel Xeon).", "r²SCAN relaxation, 125 runs (160 atoms): 99 to 931 s each on 16 vCPUs (AMD EPYC, Intel Xeon).", "HSE06 single point, 3 runs (160 atoms): 389 to 431 s each on 16 vCPUs (AMD EPYC)."]}